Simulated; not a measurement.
{"formula": "Ag8SnSe6", "space_group": "Pmn2_1", "property": "the band gap in the modified Becke–Johnson potential, a semilocal stand-in for a hybrid", "method": {"name": "the mBJ potential, starting from the crystal as relaxed in r²SCAN", "program": "VASP 6.6.1", "run_in": "mBJ", "in_general": "Tran and Blaha's potential (2009) is made for gaps. It is self-consistent on the ground state's structure and magnetic order, without spin–orbit coupling. In our tests against measured gaps, it erred by 0.2 eV without bias for 29 common s–p semiconductors, where r²SCAN was 0.55 too low. mBJ averaged 0.7 too low for wide-gap insulators, 0.4 for empty d shells and 1.3 for copper(I). Open d shells can be far off. VASP gives the potential and its levels, and our own scripts find the band edges.", "caveats": ["The authors of mBJ fitted its two parameters to the measured band gaps of 23 solids, and this crystal may have been among them."]}, "structure": {"cell": {"a": 8.057, "b": 7.843, "c": 11.028}, "sites": [["Ag", "2a", 0, 0.1224, 0], ["Ag", "2a", 0, 0.2096, 0.4288], ["Ag", "4b", 0.2181, 0.6663, 0.0978], ["Ag", "4b", 0.212, 0.612, 0.8244], ["Ag", "4b", 0.1921, 0.0338, 0.2226], ["Sn", "2a", 0, 0.7486, 0.475], ["Se", "2a", 0, 0.3128, 0.2031], ["Se", "2a", 0, 0.5007, 0.6225], ["Se", "2a", 0, 0.7915, 0.9561], ["Se", "2a", 0, 1.0051, 0.613], ["Se", "4b", 0.2405, 0.2538, 0.8479]], "relaxed_in": "r²SCAN", "starting_structure": "a measured one from the Crystallography Open Database"}, "values": {"band_gap_in_mBJ_in_eV": 0.79, "excess_of_the_least_direct_gap_over_the_band_gap_in_mBJ_in_eV": 0}, "notes_on_the_results": {"notes": ["Band gap in mBJ, by VASP, on the structure that r²SCAN gave: 0.79 eV, direct, at Γ.", "The potential's strength c, which follows from the cell's mean of |∇ρ|/ρ, is 1.27. Becke and Johnson's own potential has c = 1.", "Band gap in r²SCAN itself, by our DFT code in the ground state: 0.37 eV, direct, at Γ."]}, "run_times": {"this_calculation": ["VASP, mBJ ground state and band-edge search (30 atoms, 36 k-points): 31 min on 16 vCPUs (Intel Xeon)."]}}